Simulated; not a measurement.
{"formula": "Ba4WN4Cl2", "space_group": "P2_1/m", "property": "electronic permittivity and Born charges", "method": {"name": "HSE06 perturbation theory, with the ions held, on the structure from r²SCAN+rVV10", "program": "dft", "known_error": "In our tests of HSE06 on 19 crystals without moments, the electronic permittivity was typically 2% from the measured one, and at worst 35% too low."}, "notes": ["The indices and the reflectance, at normal incidence, hold well below the gap and above the vibrations, and the polarisability is by Clausius and Mossotti's relation. A single permittivity is a mean over directions, and the single index and the reflectance follow from the mean electronic permittivity. The principal indices are listed lowest first, and the birefringence is their spread.", "Tensors have x along a and y in the plane of a and b, and a Born tensor is that of the atom at its site's listed position, with a row for each direction of the field. An element's sites are numbered in the structure's order.", "The structure's stability wasn't tested in HSE06.", "The values leave out spin–orbit coupling.", "The remaining notes are on the crystal's structure and ground state.", "The gap in r²SCAN+rVV10 is typically 20 to 30% too narrow, by our tests."], "caution": "Some of these results are doubtful; see the notes after them.", "structure": {"cell": {"a": 8.435, "b": 6.151, "c": 10.679, "beta": 100.16}, "sites": [["Ba", "2e", -0.0021, 0.25, 0.3682], ["Ba", "2e", 0.2891, 0.25, 0.7105], ["Ba", "2e", 0.4411, 0.25, 0.3798], ["Ba", "2e", 0.8126, 0.25, 0.913], ["W", "2e", 0.7759, 0.25, 0.6007], ["N", "2e", 0.6109, 0.25, 0.6966], ["N", "2e", 0.9674, 0.25, 0.7171], ["N", "4f", 0.2398, 0.5026, 0.5028], ["Cl", "2e", 0.1614, 0.25, 0.1026], ["Cl", "2e", 0.6584, 0.25, 0.1613]], "relaxed_in": "r²SCAN+rVV10", "starting_structure": "a calculated one from the Materials Project"}, "values": {"electronic_permittivity": 3.89, "refractive_index": 1.97, "principal_refractive_indices": [1.913, 1.99, 2.012], "birefringence": 0.099, "reflectance_below_the_gap": 0.107, "electronic_polarisability_Å3_per_formula_unit": 31.9, "electronic_permittivity_tensor": [[3.96, 0, 0.02], [0, 4.05, 0], [0.02, 0, 3.66]], "born_charges_e": [{"site": "Ba1", "mean": 2.36, "tensor": [[2.68, 0, -0.13], [0, 2.76, 0], [-0.3, 0, 1.63]]}, {"site": "Ba2", "mean": 2.88, "tensor": [[3.55, 0, -0.15], [0, 2.74, 0], [-0.02, 0, 2.36]]}, {"site": "Ba3", "mean": 2.39, "tensor": [[2.77, 0, 0.13], [0, 2.8, 0], [0.25, 0, 1.61]]}, {"site": "Ba4", "mean": 2.62, "tensor": [[1.73, 0, 0], [0, 2.15, 0], [0, 0, 3.98]]}, {"site": "W", "mean": 2.47, "tensor": [[2.47, 0, 0.09], [0, 2.87, 0], [0.03, 0, 2.08]]}, {"site": "N1", "mean": -2.47, "tensor": [[-3.7, 0, 0.76], [0, -1.49, 0], [0.26, 0, -2.21]]}, {"site": "N2", "mean": -2.41, "tensor": [[-3.38, 0, -0.92], [0, -1.4, 0], [-0.38, 0, -2.44]]}, {"site": "N3", "mean": -2.54, "tensor": [[-1.91, -0.02, 0.07], [-0.07, -3.82, 1.21], [0.06, 0.9, -1.89]]}, {"site": "Cl1", "mean": -1.36, "tensor": [[-0.95, 0, -0.16], [0, -1.6, 0], [-0.29, 0, -1.53]]}, {"site": "Cl2", "mean": -1.4, "tensor": [[-1.33, 0, 0.23], [0, -1.18, 0], [0.32, 0, -1.69]]}]}, "ground_state": {"method": "r²SCAN+rVV10", "program": "dft", "energy_above_hull_meV_per_atom": 0, "magnetic_order": "none"}, "notes_on_the_results": {"notes": ["Those differ slightly, which adds to the error of any difference between the runs, and can by itself fail a check.", "The field's k-mesh was a little too coarse. So HSE06's response is corrected by two thirds of the change that r²SCAN shows from that mesh to a converged one, since HSE06's electronic permittivity changed by about that share in our tests. Uncorrected, the mean electronic permittivity is 3.87."]}, "run_times": {"this_property": ["HSE06 single point (22 atoms, 12 k-points): 19 s on 16 vCPUs (AMD EPYC).", "HSE06 DFPT permittivity and Born charges with their ground state (22 atoms, 12 k-points): 19 min on 32 vCPUs (AMD EPYC).", "r²SCAN DFPT permittivity and Born charges with their ground state (22 atoms, 12 k-points): 1.9 min on 16 vCPUs (AMD EPYC).", "r²SCAN DFPT permittivity and Born charges with their ground state (22 atoms, 36 k-points, further k-points of its own for the field's response): 29 s on 16 vCPUs (AMD EPYC).", "Together these used 11 vCPU-hours."]}}